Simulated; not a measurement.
{"formula": "ZrMoP", "space_group": "P-62m", "property": "orbital make-up of the electronic states", "method": {"name": "r²SCAN, with Löwdin's projections of the states", "program": "our DFT code", "known_error": "In our tests on 61 crystals, our DFT code and VASP agreed within 0.05 eV on a centre and 1 point on a share nine times in ten, but another choice of orbitals often changes a share by 10 to 60% of itself, and typically moves a centre by 0.1 eV, or by 0.3 for an early metal's d and 0.7 for a metal's p."}, "notes": ["Our DFT code projects the states on free atoms' orbitals, made orthogonal by Löwdin's method, and our own script averages over energy, so counts and shares are approximate.", "A shell's centre is the mean energy of the middle 80% of its filled states, over all its element's atoms, and its marks are the means around their 10% and 90% points. Its count includes its share of the bonds, so a formally empty shell has one too.", "Energies are from the Fermi level, and states are counted down to −17 eV. A shell may have gaps between its marks, so its centre is a mean and needn't be a level. Weight in a distant band can pull a mark far out, and the centre too.", "Densities of states are of both spins, and are converged to about 5%, except beside narrow peaks and in dips. Those at the Fermi level are averaged over about 0.1 eV, so beside a steep edge they take in its tail.", "The rest of the states lies in shells that aren't named, such as most elements' outer s, or in no orbital, as between the atoms. Most metals' empty p shells aren't projected on, so their neighbours' counts and shares take in part of that weight."], "values": {"filled_shells": {"Zr 4d": {"electrons_per_atom": 3.1, "centre_eV": -2.63, "lower_mark_eV": -6.9, "upper_mark_eV": -0.7}, "Mo 4d": {"electrons_per_atom": 5.5, "centre_eV": -2.15, "lower_mark_eV": -5.6, "upper_mark_eV": -0.4}, "P 3p": {"electrons_per_atom": 3.6, "centre_eV": -4.53, "lower_mark_eV": -6.0, "upper_mark_eV": -2.1}}, "states_at_the_fermi_level_per_eV_per_atom": 0.38, "mean_states_per_eV_per_atom_in_ranges_from_the_fermi_level": {"−1.5 to 0 eV": 0.77, "−0.3 to 0 eV": 0.5, "0 to 0.3 eV": 0.31, "0 to 1.5 eV": 0.32}, "shares_at_the_fermi_level_percent": {"Mo 4d": 67, "Zr 4d": 21, "P 3p": 7, "the rest": 6}, "states_at_the_fermi_level_per_eV_per_atom_of_its_element": {"Zr 4d": 0.24, "Mo 4d": 0.77, "P 3p": 0.079}}, "structure": {"cell": {"a": 6.935, "c": 3.448}, "sites": [["Zr", "3f", 0.4035, 0, 0], ["Mo", "3g", 0.7485, 0, 0.5], ["P", "1a", 0, 0, 0], ["P", "2d", "1/3", "2/3", 0.5]], "relaxed_in": "r²SCAN", "starting_structure": "a calculated one from the Materials Project"}, "ground_state": {"method": "r²SCAN", "program": "our DFT code", "energy_above_hull_meV_per_atom": 0, "magnetic_order": "none"}, "notes_on_the_results": {"notes": ["Within 1.5 eV of the Fermi level the density of states, per eV and atom and averaged over about 0.1 eV, is highest (1.33) at −0.80 eV. It stays above half of that from −0.97 to −0.38 eV. Within 1.5 eV of the Fermi level it is lowest (0.098) at +0.40 eV."]}, "run_times": {"this_property": ["Our DFT code, r²SCAN single point with density of states (9 atoms, 360 k-points, 2,299-point k-mesh for the density of states): 97 s on 4 vCPUs (AMD EPYC)."]}}